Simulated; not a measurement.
{"formula": "SrCa2BiN", "space_group": "P4/mmm", "property": "spin–orbit splittings at the band edges", "method": {"name": "r²SCAN with spin–orbit coupling", "program": "dft", "known_error": "In our tests on 11 semiconductors with no atom heavier than tellurium, r²SCAN's split-off energies were typically 5% under the measured ones (in Carrier and Wei, arXiv:cond-mat/0403409), while its gaps are usually too narrow, and its spin splittings have had only one test against measurement (Sakano et al., arXiv:1205.3005)."}, "notes": ["The bands, and so the gap, were made self-consistent with spin–orbit coupling, with no atom moved.", "The crystal has an inversion, which with time reversal keeps every level twofold, so no band's spins are split.", "The remaining notes are on the crystal's structure and ground state.", "The ground state's two gaps alone don't show whether spin–orbit coupling has inverted the bands.", "Without spin–orbit coupling, the gap in r²SCAN+rVV10 of a compound of Pb, Bi or Po can be far wider than the real one, as it is in PbTe and Bi₂Te₃.", "With spin–orbit coupling a gap in r²SCAN+rVV10 is usually too narrow, unless the bands are inverted, so it needn't be nearer the real one than the gap without."], "caution": "Some of these results are doubtful; see the notes after them.", "structure": {"cell": {"a": 4.905, "c": 5.155}, "sites": [["Sr", "1a", 0, 0, 0], ["Ca", "2e", 0, 0.5, 0.5], ["Bi", "1c", 0.5, 0.5, 0], ["N", "1b", 0, 0, 0.5]], "relaxed_in": "r²SCAN+rVV10", "starting_structure": "a calculated one from the Alexandria database"}, "values": {"r²SCAN_gap_without_the_coupling_eV": 0.51, "r²SCAN_gap_with_the_coupling_eV": 0.2, "valence_top_at": "Γ", "conduction_bottom_at": "Γ", "valence_spin_splitting_meV": 0, "valence_spin_splitting_coefficient_α_eV_Å": 0, "conduction_spin_splitting_meV": 0, "conduction_spin_splitting_coefficient_α_eV_Å": 0}, "ground_state": {"method": "r²SCAN+rVV10", "program": "dft", "energy_above_hull_meV_per_atom": 20, "magnetic_order": "none"}, "notes_on_the_results": {"notes": ["In so narrow a gap the coupling may have inverted the bands, which this calculation doesn't check.", "Without the coupling, the valence edge at Γ has three levels within 86 meV. With it, the second pair of levels there lies 83 meV lower than the first, and the third 793 meV lower. The closest fit to one threefold level has a split-off energy of 748 meV. That doesn't count as a value, since without the coupling another level lies 1.28 eV lower, and the coupling here may be strong enough to mingle the two.", "Without the coupling, the conduction edge isn't a threefold level that lies clear of the other bands, so it gets no split-off energy."]}, "run_times": {"this_property": ["r²SCAN single point, 2 runs (5 atoms): 6 s (5×5×5 k-mesh) and 8 s (320 k-points) on 4 vCPUs (AMD EPYC).", "r²SCAN single point with band energies, 2 runs (5 atoms, 192 k-points): 6 s (bands at 3 k-points) and 10 s (bands at 113 k-points) on 4 vCPUs (AMD EPYC).", "r²SCAN+SOC single point with band energies (5 atoms, 128 k-points, with a search for the band edges over many further k-points): 13 s on 16 vCPUs (AMD EPYC).", "Together these used 5.5 vCPU-minutes."]}}